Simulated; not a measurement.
{"formula": "Ce2SbO2", "space_group": "I4/mmm", "property": "Mössbauer parameters", "of": {"nucleus": "121Sb"}, "method": {"name": "r²SCAN", "program": "dft", "known_error": "In our tests its isomer shifts missed 16 measured ones by 0.5 mm/s on average, and its quadrupole couplings missed 83 measured ones of various elements, three of them Sb's, by 10% in the median."}, "notes": ["The parameters are for atoms at rest. Velocities are for the γ ray of 37.13 keV. The coupling is eQVzz, for the ground level's tabulated quadrupole moment Q of −543 mb (Stone, IAEA, INDC(NDS)-0833, 2021).", "The hyperfine field rests on the calculated magnetic order, leaves out its orbital and dipolar parts, and isn't given as a value. At Sb in Pd₂MnSb it was 15% too large (Phys. Rev. C 13, OSTI 7362589).", "The isomer shift is against InSb, from the density at the nucleus by a straight line that is fitted to the measured shifts of 16 sites. In our tests that line put InSb itself at +0.47 mm/s, and not at zero. How well it ranks similar crystals hasn't been tested.", "Spin–orbit coupling is left out, which can move the gradients at and beside Ce and Sb. In our tests it moved some heavy elements' by next to nothing, and Bi's in Bi₂Se₃ by over half.", "The gradients are those of the magnetic state, whose order, uneven filling of the orbitals or slight distortion can give a site a gradient or an asymmetry that the structure's symmetry forbids.", "Where the asymmetry is near 1, the signs and Vzz's axis say little.", "The remaining notes are on the crystal's structure and ground state.", "r²SCAN leaves the 4f electron of trivalent Ce at the Fermi level, which can make an insulator a metal. A partly filled 4f shell has several states in r²SCAN, and a calculation can end in one that is up to 0.1 eV per atom above the lowest.", "Without a U, r²SCAN can turn an insulating oxide or halide with moments into a metal.", "r²SCAN can give a metal moments that are too large, or that the real one lacks, and can choose the wrong order."], "caution": "The crystal's structure or ground state is in some doubt; see the notes after the results.", "values": {"sites": {"Sb": {"isomer_shift_mm_per_s": 0.43, "quadrupole_coupling_mm_per_s": 6.91, "Vzz_1e21_V_per_m2": -15.8, "asymmetry": 0.9, "Vzz_axis": "at 50° to its shortest bond (to Ce)", "contact_hyperfine_field_T": null}}}, "structure": {"cell": {"a": 3.99, "c": 13.073}, "sites": [["Ce", "4e", 0, 0, 0.3431], ["Sb", "2a", 0, 0, 0], ["O", "4d", 0, 0.5, 0.25]], "relaxed_in": "r²SCAN", "starting_structure": "a calculated one from the Materials Project"}, "ground_state": {"method": "r²SCAN", "program": "dft", "energy_above_hull_meV_per_atom": 0, "magnetic_order": "ferromagnetic", "kind_of_order_is_decided_in_this_method": false}, "notes_on_the_results": {"notes": ["At Sb the calculation gives a contact hyperfine field of −3.6 T, counted as positive along the crystal's net spin moment.", "By Löwdin's projections, Sb's valence shell holds 1.62 s and 3.84 p electrons, of which the p orbital along the axis of Vzz holds 1.36 electrons, and the two across it 1.24 each on average. These counts move charge from anions to cations, so they compare only between sites with like neighbours, and to about 0.03 electron. In our tests an imbalance of under 0.2 electron followed the gradient poorly. In a few test crystals an s electron was worth about −19 mm/s of shift, and a p electron +1.", "The remaining notes are on the crystal's structure and ground state.", "The magnetic order is undecided, since an order that lay near or below parallel spins in rougher runs has no final run on this structure.", "A distortion to a lower symmetry strains the crystal by up to 1.5% and shifts atoms by up to 0.03 Å, which is averaged out in the structure that is given."]}, "run_times": {"this_property": ["r²SCAN single point with electric field gradients, 2 runs (10 atoms, spin-polarised): 2.7 min (972 k-points) and 5.6 min (1,920 k-points) on 16 vCPUs (AMD EPYC).", "r²SCAN single point (10 atoms, 588 k-points, spin-polarised): 2.2 min on 16 vCPUs (AMD EPYC).", "Together these used 2.8 vCPU-hours."]}}